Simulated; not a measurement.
{"formula": "Au6AlGe2", "space_group": "C2/m", "property": "Mössbauer parameters", "of": {"nucleus": "197Au"}, "method": {"name": "r²SCAN", "program": "dft", "known_error": "Those of linear gold(I) were 11 to 38% too small, and those of square-planar gold(III) up to 1.9 mm/s off, most of all where the measured one is near zero."}, "notes": ["Spin–orbit coupling is left out, which can move the gradients at and beside Au. In our tests it moved some heavy elements' by next to nothing, and Bi's in Bi₂Se₃ by over half.", "Where the asymmetry is near 1, the signs and Vzz's axis say little."], "values": {"sites": {"Au1": {"isomer_shift_mm_per_s": null, "quadrupole_splitting_mm_per_s": -0.88, "Vzz_1e21_V_per_m2": -8.07, "asymmetry": 0.43, "Vzz_axis": "along b"}, "Au2": {"isomer_shift_mm_per_s": null, "quadrupole_splitting_mm_per_s": 1.54, "Vzz_1e21_V_per_m2": 14.2, "asymmetry": 0.37, "Vzz_axis": "towards a neighbouring Al"}, "Au3": {"isomer_shift_mm_per_s": null, "quadrupole_splitting_mm_per_s": -1.73, "Vzz_1e21_V_per_m2": -14.3, "asymmetry": 0.93, "Vzz_axis": "towards a neighbouring Au"}}}, "structure": {"cell": {"a": 11.731, "b": 4.71, "c": 7.523, "beta": 128.02}, "sites": [["Au", "4i", 0.1552, 0, 0.8449], ["Au", "4i", 0.3045, 0, 0.336], ["Au", "4i", 0.4735, 0, 0.1537], ["Al", "2a", 0, 0, 0], ["Ge", "4i", 0.14, 0, 0.4675]], "relaxed_in": "r²SCAN", "starting_structure": "a calculated one from the Alexandria database"}, "ground_state": {"method": "r²SCAN", "program": "dft", "energy_above_hull_meV_per_atom": 115, "magnetic_order": "none"}, "notes_on_the_results": {"notes": ["The parameters are for atoms at rest. Velocities are for the γ ray of 77.3 keV. The splitting has the sign of eQVzz, for the ground level's tabulated quadrupole moment Q of +547 mb (Stone, IAEA, INDC(NDS)-0833, 2021). A site's number counts its element's sites in the structure's order.", "At Au1 the isomer shift comes out as +0.88 mm/s.", "At Au2 the isomer shift comes out as +2.33 mm/s.", "At Au3 the isomer shift comes out as +1.55 mm/s.", "By Löwdin's projections in the DFT code, Au1's d orbitals hold 9.68 electrons, and dxy + dx²−y² − (dxz + dyz)/2 − dz² is −0.04, with z along the axis of Vzz; Au2's d orbitals hold 9.63 electrons, and dxy + dx²−y² − (dxz + dyz)/2 − dz² is −0.05, with z along the axis of Vzz; Au3's d orbitals hold 9.70 electrons, and dxy + dx²−y² − (dxz + dyz)/2 − dz² is −0.01, with z along the axis of Vzz. These counts move charge from anions to cations, so they compare only between sites with like neighbours, and to about 0.03 electron. A positive imbalance makes Vzz more positive, but uneven p orbitals, which aren't counted, often outweigh it.", "The isomer shift is against a source in Pt, from the density at the nucleus by a straight line that is fitted to the measured shifts of 12 sites. It misses those by nearly a fifth of their range, so the shift isn't given as a value."]}, "run_times": {"this_property": ["r²SCAN single point with electric field gradients (9 atoms, 2,376 k-points): 53 s on 16 vCPUs (Intel Xeon).", "r²SCAN single point with electric field gradients on a coarser k-mesh as a check (9 atoms, 1,176 k-points): 3.1 min on 4 vCPUs (Intel Xeon).", "r²SCAN single point (9 atoms, 576 k-points): 19 s on 16 vCPUs (AMD EPYC).", "Together these used 31 vCPU-minutes."]}}